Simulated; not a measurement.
{"formula": "C10H13NO", "space_group": "P1", "property": "band gap", "method": {"name": "HSE06, without phonons or spin–orbit coupling, but for the values that name the coupling", "program": "dft", "known_error": "In our tests on crystals of molecules or rare-gas atoms, HSE06's gap was 2 to 4.6 eV narrower than our G₀W₀'s and 3.8 narrower than one measured band gap, though 0.3 above one edge of absorption."}, "notes": ["Coordinates of k are in the reciprocal axes of the conventional cell."], "structure": {"cell": {"a": 5.194, "b": 9.316, "c": 9.653, "alpha": 94.76, "beta": 104.43, "gamma": 105.5}, "sites": [["C", "1a", 0, 0, 0], ["C", "1a", -0.0077, 0.143, 0.3704], ["C", "1a", 0.0304, 0.1455, 0.9366], ["C", "1a", 0.0888, 0.4237, 0.2757], ["C", "1a", 0.1437, 0.5744, 0.2218], ["C", "1a", 0.2581, 0.2454, 0.4136], ["C", "1a", 0.2777, 0.7012, 0.3514], ["C", "1a", 0.3059, 0.3847, 0.3667], ["C", "1a", 0.3315, 0.5834, 0.121], ["C", "1a", 0.3919, 0.7319, 0.0634], ["C", "1a", 0.6054, 0.0326, 0.7149], ["C", "1a", 0.6636, 0.4127, 0.831], ["C", "1a", 0.7039, 0.5515, 0.7828], ["C", "1a", 0.754, 0.1591, 0.8441], ["C", "1a", 0.7748, 0.1812, 0.2809], ["C", "1a", 0.7931, 0.3096, 0.79], ["C", "1a", 0.8228, 0.3204, 0.2334], ["C", "1a", 0.8758, 0.5899, 0.6937], ["C", "1a", 0.9635, 0.3488, 0.6992], ["C", "1a", 1.005, 0.4877, 0.6517], ["H", "1a", 0.0656, 0.2708, 0.6644], ["H", "1a", 0.1169, 0.2416, 0.0249], ["H", "1a", 0.1388, 0.5155, 0.5816], ["H", "1a", 0.1792, 0.1572, 0.8724], ["H", "1a", 0.2003, -0.0027, 0.0676], ["H", "1a", 0.2006, 0.7471, -0.0027], ["H", "1a", 0.1919, 0.8402, 0.497], ["H", "1a", 0.2294, 0.4901, 0.0307], ["H", "1a", 0.4291, 0.2177, 0.4848], ["H", "1a", 0.4911, 0.8274, 0.1517], ["H", "1a", 0.532, 0.7353, -0.0044], ["H", "1a", 0.5135, 0.4642, 0.4026], ["H", "1a", 0.525, 0.5647, 0.1808], ["H", "1a", 0.5284, 0.3838, 0.9004], ["H", "1a", 0.5659, 0.1032, 0.249], ["H", "1a", 0.5974, 0.6289, 0.8135], ["H", "1a", 0.6105, 0.1509, 0.9111], ["H", "1a", 0.6512, 0.3491, 0.1637], ["H", "1a", 0.6713, 0.8913, 0.5624], ["H", "1a", 0.8585, 0.9902, 0.0677], ["H", "1a", 0.9076, 0.6982, 0.6566], ["H", "1a", 0.8986, 0.7228, 0.3664], ["H", "1a", 0.9206, 0.901, 0.9153], ["H", "1a", 0.9738, 0.0057, 0.6893], ["H", "1a", 0.9443, 0.5871, 0.1618], ["H", "1a", 0.9546, 0.0344, 0.407], ["O", "1a", 0.3463, 0.9913, 0.6686], ["O", "1a", 0.5349, 0.7448, 0.4045], ["N", "1a", 0.1091, 0.7599, 0.4058], ["N", "1a", 0.7629, 0.973, 0.6525]], "relaxed_in": "r²SCAN+rVV10", "starting_structure": "a measured one from the Crystallography Open Database"}, "values": {"band_gap_eV": 5.17, "gap_type": "indirect", "valence_top_at": "zone-boundary point k = (0, 0.5, −0.5)", "conduction_bottom_at": "Γ", "least_direct_gap_eV": 5.23, "least_direct_gap_at": "zone-boundary point k = (0, 0.5, 0)", "band_gap_with_spin_orbit_eV": 5.17}, "ground_state": {"method": "r²SCAN+rVV10", "program": "dft", "energy_above_hull_meV_per_atom": 106, "band_gap_eV": 4.31, "magnetic_order": "none"}, "notes_on_the_results": {"notes": ["Spin–orbit coupling doesn't change the gap in r²SCAN on this structure, and so is taken not to change HSE06's.", "The remaining notes are on the crystal's structure and ground state.", "Its volume ends 6% smaller than in the measured structure from which it began. The calculation leaves out thermal and zero-point expansion."]}, "run_times": {"this_property": ["HSE06 single point with band energies (50 atoms, 16 k-points, bands at 7 k-points): 25 s on 16 vCPUs (AMD EPYC).", "r²SCAN single point, 2 runs (50 atoms): 8 s (24 k-points) and 19 s (96 k-points) on 16 vCPUs.", "r²SCAN single point with band energies, 2 runs (50 atoms, 24 k-points): 19 s (bands at 54 k-points) and 22 s (bands at 114 k-points) on 16 vCPUs (AMD EPYC).", "r²SCAN+SOC single point with band energies (50 atoms, 24 k-points, with a search for the band edges over many further k-points): 1.9 min on 16 vCPUs (AMD EPYC).", "Together these used 55 vCPU-minutes.", "Of these, the runs added for a study of the band edges with spin–orbit coupling (methods run: r²SCAN, r²SCAN+SOC) used 48 vCPU-minutes.", "A calculation may also rest on runs that weren't added for it."]}}